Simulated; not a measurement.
{"material": "amorphous Si₃₂Te₆₃Se₅", "nominal_atomic_percent": {"Se": 5.0, "Si": 32.0, "Te": 63.0}, "how_its_cells_were_made": "A learned potential (a NEP) cooled 6 melts of about 100 atoms (starting temperature 1200 K) at 0.7 K/ps, under 0.3 GPa, and another, PET-MAD, annealed them. VASP, in r²SCAN+rVV10 without spin, then relaxed each glass's atoms and volume at 0 K. The melts were cooled under a load, which was chosen to bring six trial glasses near their measured densities. So fast a quench leaves more disorder than a real glass has, and the composition may really crystallise or unmix.", "cell": "Number 6 of 6. One cell's values scatter about the glass's.", "atoms_in_the_cell": {"Se": 5, "Si": 32, "Te": 63}, "structure": {"method": "A learned potential's quench, last relaxed in r²SCAN+rVV10 by our DFT code.", "cubic_cell_side_angstrom": 15.371, "positions_angstrom": {"Se": [[12.25, 0.69, 4.2], [8.79, 0.42, 4.76], [10.65, 9.64, 7.16], [9.18, 11.1, 14.74], [13.01, 14.96, 12.19]], "Si": [[2.44, 6.79, 9.92], [12.55, 2.39, 2.68], [9.06, 9.13, 3.14], [10.66, 12.12, 3.58], [15.3, 14.74, 12.21], [12.66, 1.93, 6.06], [6.71, 1.35, 4.97], [2.16, 10.36, 4.33], [5.59, 1.22, 7.06], [12.53, 2.53, 14.5], [10.27, 11.33, 8.63], [3.36, 1.08, 6.46], [11.34, 10.85, 15.37], [5.67, 9.19, 9.31], [3.78, 11.99, 14.11], [14.14, 6.91, 5.75], [9.46, 2.63, 4.43], [14.7, 6.21, 9.46], [4.68, 3.73, 1.35], [6.83, 1.5, 10.08], [5.47, 3.38, 13.5], [14.14, 3.91, 3.53], [7.65, 8.82, 10.54], [8.81, 8.86, 14.39], [11.91, 13.58, 7.24], [8.6, 8.63, 7.11], [3.78, 2.25, 2.98], [9.96, 2.86, 11.92], [4.04, 9.49, 1.43], [0.59, 8.66, 4.11], [13.55, 1.8, 12.5], [1.81, 10.07, 1.07]], "Te": [[14.9, 3.04, 5.78], [3.43, 3.35, 5.24], [12.64, 12.06, 9.13], [8.56, 6.95, 9.05], [8.72, 4.94, 12.18], [4.29, 7.33, 8.28], [7.19, 3.77, 4.47], [0.63, 13.15, 10.41], [11.49, 9.89, 2.46], [10.7, 7.65, 13.25], [10.22, 13.85, 1.78], [13.57, 1.01, 0.85], [4.49, 9.44, 3.91], [12.73, 9.52, 13.82], [1.88, 10.34, 13.93], [2.22, 11.07, 6.75], [12.84, 6.21, 7.81], [13.91, 9.39, 5.45], [1.93, 1.27, 8.48], [0.45, 8.39, 10.08], [4.28, 7.29, 0.22], [5.53, 5.2, 11.74], [5.32, 0.23, 3.14], [12.71, 12.69, 4.98], [3.05, 14.34, 14.79], [8.83, 7.32, 4.91], [12.96, 6.12, 3.67], [0.73, 4.15, 1.97], [3.01, 14.47, 9.86], [6.22, 14.79, 8.75], [0.23, 8.17, 1.64], [3.02, 6.39, 12.29], [1.35, 12.04, 2.61], [13.11, 0.3, 7.95], [10.68, 3.45, 6.48], [3.76, 10.5, 10.26], [8.01, 7.84, 1.25], [13.73, 5.53, 11.72], [2.86, 14.48, 4.98], [0.37, 13.95, 14.58], [9.33, 1.2, 10.11], [6.94, 3.6, 0.18], [9.41, 13.41, 7.44], [1.26, 6.67, 5.54], [4.94, 12.38, 11.87], [5.52, 11.27, 0.43], [5.7, 1.14, 12.32], [10.33, 3.45, 2.21], [6.79, 8.51, 12.91], [3.24, 3.27, 14.68], [4.39, 5.91, 2.58], [10.3, 1.43, 13.95], [0.73, 13.35, 6.46], [9.06, 10.89, 10.8], [1.5, 1.49, 2.19], [12.44, 13.07, 0.38], [12.43, 4.84, 15.13], [8.3, 11.34, 4.16], [6.67, 10.28, 7.23], [0.66, 1.78, 11.99], [12.35, 3.29, 10.73], [1.32, 4.83, 8.77], [5.96, 3.28, 8.49]]}}, "density": {"method": "The volume that VASP's r²SCAN+rVV10 gave after the learned potential's quench.", "known_error": "It was about 4% under the measured density in 32 chalcogenide glasses and films.", "g_per_cm3": 4.27}, "thermal_conductivity": {"method": "Calculated by the harmonic theory of Allen and Feldman, in r²SCAN+rVV10 without spin, by our plane-wave PAW DFT code. That relaxed the cell's atoms again at its volume, to 0.003 eV/Å, and found its force constants by perturbation theory, at 300 eV and Γ. They were interpolated to 4×4×4 wavevectors, with the long-ranged forces of the Born charges. A mode's diffusivity sums its couplings to the others by the heat flux, and we gave that sum's delta function a Gaussian's standard deviation of 0.34 meV, which is four spacings of the lower half of the modes. The modes have Bose–Einstein statistics, and the structure is frozen at every temperature. Anharmonicity, the long free paths of sound waves, any electrons' heat and a film's interfaces are left out.", "known_error": "It usually reads low, and it failed its check on changes. For about 35 chalcogenide glasses and films at room temperature, it gave a median of about 0.75 of the measured value, and 0.6 to 1.15 for eight in ten. Most bulk selenides read about 0.7, as did Ge₂Sb₂Te₅, the best-measured film, while one laboratory's films and two Te-rich glasses mostly read high. It followed the changes among bulk Ge–Ga–Se glasses, but among like tellurides it did worse than assuming none. Other temperatures are unchecked, and many such glasses soften or crystallise below 600 K.", "at_300_k_w_per_m_k": 0.119, "along_x_y_and_z_at_300_k_w_per_m_k": [0.113, 0.0977, 0.146], "by_temperature_w_per_m_k": {"100 K": 0.104, "150 K": 0.111, "200 K": 0.115, "250 K": 0.117, "300 K": 0.119, "400 K": 0.12, "500 K": 0.121, "600 K": 0.121}}, "dielectric_response": {"method": "Perturbation theory in r²SCAN+rVV10 by our DFT code, on one shifted k-point, with the ions' part from the harmonic modes at Γ. One soft mode can dominate that part in a cell.", "known_error": "These weren't checked against measurements, and defect levels in a quenched cell's gap can inflate them. In 99 chalcogenide cells the electronic constant was a median 6% above that of a method in VASP, and the static one 9%. In this cell, the program warned that the k-points may be too few for this response.", "electronic_dielectric_constant": 7.99, "static_dielectric_constant": 10.9, "mean_born_charges_e": {"Se": -1.42, "Si": 1.82, "Te": -0.81}}, "run_times": ["r²SCAN+rVV10 relaxation, perturbation theory with a field and Allen–Feldman sums in our DFT code (100 atoms): 2,076 s on 16 vCPUs (AMD EPYC)."]}